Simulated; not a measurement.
{"material": "amorphous Hf₈₅Si₁₅ oxynitride with 42% N", "nominal_atomic_percent": {"Hf": 32.04, "N": 26.17, "O": 36.14, "Si": 5.65}, "how_its_cells_were_made": "The learned potential PET-MAD-S 1.6 cooled 6 melts of about 100 atoms (starting temperature 4400 to 4500 K) at 97 to 300 K/ps, with its pressure corrected to DFT's, to 45% of their starting temperature, and then to 300 K in a few ps. VASP, in r²SCAN+rVV10 without spin, then relaxed each glass's atoms and volume at 0 K. Springs kept the hot anions from pairing. So fast a quench leaves more disorder than a real glass has, and the composition may really crystallise or unmix.", "cell": "Number 1 of 6. One cell's values scatter about the glass's.", "atoms_in_the_cell": {"Hf": 32, "N": 26, "O": 37, "Si": 6}, "structure": {"method": "A learned potential's quench, last relaxed in r²SCAN+rVV10 by our DFT code.", "cubic_cell_side_angstrom": 10.961, "positions_angstrom": {"Hf": [[9.79, 5.11, 3.56], [1.19, 4.74, 6.09], [7.1, 6.9, 5.11], [4.75, 8.1, 2.93], [3.61, 7.23, 5.85], [7.71, 7.18, 8.59], [10.19, 6.34, 0.14], [1.31, 0.77, 10.33], [6.88, 10.48, 3.49], [7.02, 3.62, 9.2], [1.71, 1.12, 7.3], [2.15, 3.88, 10.73], [2.18, 6.37, 8.68], [7.26, 3.32, 1.37], [9.32, 1.91, 3.35], [3.5, 0.33, 1.66], [5.14, 6.14, 10.36], [10.75, 3.35, 8.5], [9.32, 8.89, 5.99], [3.18, 9.41, 9.15], [0.46, 10.46, 4.19], [3.77, 10.73, 5.0], [8.98, 8.28, 2.96], [1.7, 2.85, 2.74], [5.13, 4.79, 7.03], [6.58, 2.9, 4.24], [9.11, 0.06, 0.85], [10.85, 9.26, 9.2], [4.13, 5.21, 2.74], [5.44, 1.4, 6.9], [1.17, 7.49, 3.37], [8.93, 0.9, 7.13]], "N": [[8.24, 2.15, 5.47], [10.63, 8.53, 4.41], [8.41, 6.53, 3.65], [3.27, 1.48, 3.6], [7.68, 8.99, 4.82], [0.61, 5.2, 7.99], [4.46, 10.42, 7.27], [8.21, 3.74, 3.22], [10.8, 3.68, 2.36], [2.74, 4.28, 1.66], [9.08, 2.04, 1.2], [7.32, 10.29, 0.19], [2.84, 10.36, 10.95], [1.48, 10.47, 8.57], [6.74, 8.67, 2.31], [9.07, 10.62, 2.87], [5.56, 3.06, 8.03], [7.06, 0.36, 7.7], [9.03, 4.66, 0.34], [8.73, 3.37, 7.89], [3.13, 5.37, 6.76], [3.42, 1.64, 6.26], [3.08, 6.82, 3.77], [0.22, 2.93, 10.52], [6.43, 5.59, 8.67], [10.7, 10.48, 10.77]], "O": [[4.52, 8.82, 4.9], [3.49, 5.0, 9.68], [6.57, 8.65, 8.12], [5.11, 1.03, 0.84], [1.02, 5.59, 10.67], [2.49, 7.97, 7.28], [6.99, 1.89, 10.41], [0.33, 1.4, 3.55], [5.46, 6.72, 6.42], [9.92, 10.88, 5.63], [6.74, 7.53, 10.61], [9.81, 4.4, 5.5], [4.0, 7.54, 9.46], [8.49, 7.12, 6.72], [2.38, 3.77, 4.5], [2.13, 1.79, 1.04], [0.58, 5.92, 4.53], [5.63, 3.79, 2.64], [7.08, 1.49, 2.81], [1.91, 9.49, 3.09], [4.83, 3.51, 5.21], [1.39, 8.02, 9.63], [2.15, 2.22, 9.03], [9.56, 7.36, 9.48], [7.12, 4.6, 5.81], [5.62, 6.5, 3.79], [8.9, 8.27, 0.88], [6.15, 4.39, 0.05], [5.31, 10.54, 9.61], [4.73, 10.22, 2.94], [9.42, 9.7, 7.84], [10.69, 6.86, 2.1], [5.75, 0.77, 4.93], [0.77, 2.84, 6.65], [1.8, 10.65, 5.65], [10.57, 1.29, 8.23], [4.56, 6.64, 1.37]], "Si": [[5.95, 10.11, 8.1], [7.28, 8.66, 0.69], [10.11, 3.36, 0.8], [3.45, 2.58, 4.89], [8.51, 3.7, 6.21], [6.17, 0.49, 10.7]]}}, "density": {"method": "The volume that VASP's r²SCAN+rVV10 gave after the learned potential's quench.", "known_error": "It was 4% from the measured density (root mean square) in 45 oxide glasses and dense films.", "g_per_cm3": 8.62}, "thermal_conductivity": {"method": "Calculated by the harmonic theory of Allen and Feldman, in r²SCAN+rVV10 without spin, by our plane-wave PAW DFT code. That relaxed the cell's atoms again at its volume, to 0.003 eV/Å, and found its force constants by perturbation theory, at 500 eV and Γ. They were interpolated to 4×4×4 wavevectors, with the long-ranged forces of the Born charges. A mode's diffusivity sums its couplings to the others by the heat flux, and we gave that sum's delta function a Gaussian's standard deviation of 1.2 meV, which is four spacings of the lower half of the modes. The modes have Bose–Einstein statistics, and the structure is frozen at every temperature. Anharmonicity, the long free paths of sound waves, any electrons' heat and a film's interfaces are left out.", "known_error": "It usually reads low, and it failed its check on films. For about 55 bulk oxide glasses at room temperature, it gave a median 0.8 of the measured value, and 0.65 to 1.1 for eight in ten. About a quarter of those were measured as diffusivities, which we multiplied by our own heat capacities. For 19 oxide and nitride films the median was 0.8 too, but that range was 0.5 to 1.6, and it predicted the changes between one laboratory's films no better than assuming none. In–Zn and In–Ga–Zn oxides read 0.45 to 0.75, and no oxide of Hf or Zr could be checked. Other temperatures are nearly unchecked, and the cold values can be much lower still, as Si₃N₄'s was at 100 K.", "cautions": ["Some of these results are doubtful; see the notes after them."], "at_300_k_w_per_m_k": 0.719, "along_x_y_and_z_at_300_k_w_per_m_k": [0.711, 0.741, 0.706], "by_temperature_w_per_m_k": {"100 K": 0.372, "150 K": 0.496, "200 K": 0.592, "250 K": 0.665, "300 K": 0.719, "400 K": 0.79, "500 K": 0.831, "600 K": 0.855}, "notes_on_the_results": {"cautions": ["In this cell, some interpolated modes away from Γ are imaginary, and are left out."]}}, "dielectric_response": {"method": "Perturbation theory in r²SCAN+rVV10 by our DFT code, on a shifted 2×2×2 mesh, with the ions' part from the harmonic modes at Γ. One soft mode can dominate that part in a cell.", "known_error": "These weren't themselves checked against measurements. In 356 oxide cells both constants were a median 2% above those of a method in VASP, whose static constant erred by about 25% against measured oxides. That one was 1.6 to 1.8 times too high for five of nine films with much La or Zr, and only 0.4 to 0.6 of the four highest measured constants, those of Nb₂O₅, SrTa₂O₆, LaLuO₃ and a bismuth borate.", "electronic_dielectric_constant": 5.09, "static_dielectric_constant": 21.5, "mean_born_charges_e": {"Hf": 4.79, "N": -3.03, "O": -2.55, "Si": 3.33}}, "notes_on_the_results": {"remarks": ["2 of the 6 melts showed Bragg peaks at first, and ended amorphous only when cooled again, faster."]}, "run_times": ["r²SCAN+rVV10 relaxation, perturbation theory with a field and Allen–Feldman sums in our DFT code (101 atoms): 922 s on 16 vCPUs (AMD EPYC)."]}